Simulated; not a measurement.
{"material": "amorphous Hf₀.₈In₀.₂O₁.₉ on GaN", "family": "amorphous insulators on GaN and silicon carbide", "design": {"channel": "GaN", "host": "Hf", "guest": "In", "share": 0.2, "nitrogen": 0}, "what": "one periodic stack of amorphous Hf₀.₈In₀.₂O₁.₉ and GaN(0001), with two interfaces", "formula": "Ga120Hf32In8H18N120O85", "method": "Quenched from the melt with the learned potential PET-MAD, and partly relaxed in r²SCAN with the channel's inner planes held. The barriers use this stack's line-up, HSE06 edges for the channel, and dielectric-dependent PBE0 edges for the vibrating glass. The channel is two mirrored halves, whose backs are capped with hydrogen and face each other across a gap.", "check_against_measurements": {"summary": "Barriers for holes were compared with 18 photoemission values from three groups, mostly of simple oxides on GaN. A change of insulator within one group's values was 0.63 eV off, against 1.03 eV for predicting no change, but among the metal oxides alone it was hardly better than predicting no change. Barriers for electrons failed the same check (1.6 eV off, no better than no change), and oxynitrides, the interface's own dipole and the other properties are unchecked.", "properties": {"barrier for holes": {"bar": "missed, with an error in a change of 0.63 eV, where 0.5 was allowed and predicting no change gives 1.03", "least_change_taken_as_resolved": "0.65 eV"}}, "failed": {"barrier for electrons": "an error in a change of 1.63 eV, against a bar of 0.50 and 1.60 for predicting no change"}}, "known_limit": "Against 12 measured cases on GaN and SiC, ten of this method's conduction edges were within about 0.8 eV, as often high as low. MgO's was about 3 eV too low, and that of an oxide of Al and Ti 1.5 eV too high. So a change in the barrier for electrons between insulators was no better than predicting none.", "caveats": ["By our own rule, a cell is partly crystallised if its cations' strongest Bragg peak is over half a perfect crystal's. Glassy ones have 0.15 to 0.4 of it, and some lie between.", "The hybrid's gaps of these glasses can miss those of real films by about 2 eV either way. Silica's is 9.9 eV against a measured 8.9 (Afanas'ev and Stesmans, 2000), and MgO's barriers on GaN are 2.3 eV for holes and 0.1 for electrons, against a measured 1.2 and 2.8 (Supardan and colleagues, 2019)."], "against_photoemission": "This very pair wasn't compared. In the check's HfO₂ on GaN, the barrier for holes is 0.31 eV above the median of 2 series of measurements (whose values span 1.3 eV). This design may miss by another amount.", "quench_ps": 13.8, "partly_crystallised": false, "strongest_bragg_peak_of_the_cations": 0.202, "barriers_ev": {"electrons": 0.697, "holes": 1.133}, "r2scan_gap_at_one_k_point_ev": 2.347, "largest_force_left_ev_angstrom": 0.056, "structure_from_learned_potential": {"lattice_angstrom": [[9.567, 5.524, 0.0], [-9.567, 5.524, 0.0], [0.0, 0.0, 46.554]], "sites_fractional": [["Ga", 0.0043, 0.4976, 0.6023], ["Ga", 0.1678, 0.8285, 0.6018], ["Ga", 0.9969, 0.0001, 0.6061], ["Ga", 0.1718, 0.3307, 0.6023], ["Ga", 0.3352, 0.6654, 0.6038], ["Ga", 0.334, 0.1613, 0.6023], ["Ga", 0.5088, 0.5014, 0.6056], ["Ga", 0.6676, 0.8313, 0.6014], ["Ga", 0.5028, 0.9999, 0.6013], ["Ga", 0.6705, 0.3356, 0.6026], ["Ga", 0.8399, 0.6662, 0.601], ["Ga", 0.8347, 0.1694, 0.5996], ["N", 0.1695, 0.6635, 0.5885], ["N", 0.3337, 0.9963, 0.5882], ["N", 0.1655, 0.161, 0.5896], ["N", 0.34, 0.4989, 0.5904], ["N", 0.5007, 0.8318, 0.5887], ["N", 0.5004, 0.3324, 0.5902], ["N", 0.6706, 0.6649, 0.5887], ["N", 0.8346, 0.0002, 0.5892], ["N", 0.6671, 0.1684, 0.5879], ["N", 0.8382, 0.4976, 0.5881], ["N", 0.0044, 0.8387, 0.5899], ["N", 0.0066, 0.3329, 0.5879], ["Ga", 0.1672, 0.6661, 0.5469], ["Ga", 0.3333, 0.9995, 0.5466], ["Ga", 0.1658, 0.1652, 0.5474], ["Ga", 0.3348, 0.5, 0.5478], ["Ga", 0.4995, 0.8328, 0.5469], ["Ga", 0.4999, 0.3337, 0.5476], ["Ga", 0.6665, 0.6656, 0.547], ["Ga", 0.8343, 0.9997, 0.547], ["Ga", 0.6663, 0.1671, 0.5464], ["Ga", 0.8341, 0.4993, 0.5466], ["Ga", 0.001, 0.8351, 0.5474], ["Ga", 0.0015, 0.334, 0.5465], ["N", 0.0, 0.5, 0.5332], ["N", 0.1667, 0.8333, 0.5332], ["N", 0.0, 0.0, 0.5332], ["N", 0.1667, 0.3333, 0.5332], ["N", 0.3333, 0.6667, 0.5332], ["N", 0.3333, 0.1667, 0.5332], ["N", 0.5, 0.5, 0.5332], ["N", 0.6667, 0.8333, 0.5332], ["N", 0.5, 0.0, 0.5332], ["N", 0.6667, 0.3333, 0.5332], ["N", 0.8333, 0.6667, 0.5332], ["N", 0.8333, 0.1667, 0.5332], ["Ga", 0.0, 0.5, 0.4911], ["Ga", 0.1667, 0.8333, 0.4911], ["Ga", 0.0, 0.0, 0.4911], ["Ga", 0.1667, 0.3333, 0.4911], ["Ga", 0.3333, 0.6667, 0.4911], ["Ga", 0.3333, 0.1667, 0.4911], ["Ga", 0.5, 0.5, 0.4911], ["Ga", 0.6667, 0.8333, 0.4911], ["Ga", 0.5, 0.0, 0.4911], ["Ga", 0.6667, 0.3333, 0.4911], ["Ga", 0.8333, 0.6667, 0.4911], ["Ga", 0.8333, 0.1667, 0.4911], ["N", 0.1667, 0.6667, 0.4774], ["N", 0.3333, 1.0, 0.4774], ["N", 0.1667, 0.1667, 0.4774], ["N", 0.3333, 0.5, 0.4774], ["N", 0.5, 0.8333, 0.4774], ["N", 0.5, 0.3333, 0.4774], ["N", 0.6667, 0.6667, 0.4774], ["N", 0.8333, 1.0, 0.4774], ["N", 0.6667, 0.1667, 0.4774], ["N", 0.8333, 0.5, 0.4774], ["N", 0.0, 0.8333, 0.4774], ["N", 1.0, 0.3333, 0.4774], ["Ga", 0.1667, 0.6667, 0.4353], ["Ga", 0.3333, 1.0, 0.4353], ["Ga", 0.1667, 0.1667, 0.4353], ["Ga", 0.3333, 0.5, 0.4353], ["Ga", 0.5, 0.8333, 0.4353], ["Ga", 0.5, 0.3333, 0.4353], ["Ga", 0.6667, 0.6667, 0.4353], ["Ga", 0.8333, 1.0, 0.4353], ["Ga", 0.6667, 0.1667, 0.4353], ["Ga", 0.8333, 0.5, 0.4353], ["Ga", 0.0, 0.8333, 0.4353], ["Ga", 1.0, 0.3333, 0.4353], ["N", 0.0, 0.5, 0.4216], ["N", 0.1667, 0.8333, 0.4216], ["N", 0.0, 0.0, 0.4216], ["N", 0.1667, 0.3333, 0.4216], ["N", 0.3333, 0.6667, 0.4216], ["N", 0.3333, 0.1667, 0.4216], ["N", 0.5, 0.5, 0.4216], ["N", 0.6667, 0.8333, 0.4216], ["N", 0.5, 0.0, 0.4216], ["N", 0.6667, 0.3333, 0.4216], ["N", 0.8333, 0.6667, 0.4216], ["N", 0.8333, 0.1667, 0.4216], ["Ga", 0.0, 0.5, 0.3795], ["Ga", 0.1667, 0.8333, 0.3795], ["Ga", 0.0, 0.0, 0.3795], ["Ga", 0.1667, 0.3333, 0.3795], ["Ga", 0.3333, 0.6667, 0.3795], ["Ga", 0.3333, 0.1667, 0.3795], ["Ga", 0.5, 0.5, 0.3795], ["Ga", 0.6667, 0.8333, 0.3795], ["Ga", 0.5, 0.0, 0.3795], ["Ga", 0.6667, 0.3333, 0.3795], ["Ga", 0.8333, 0.6667, 0.3795], ["Ga", 0.8333, 0.1667, 0.3795], ["N", 0.1667, 0.6667, 0.3658], ["N", 0.3333, 1.0, 0.3658], ["N", 0.1667, 0.1667, 0.3658], ["N", 0.3333, 0.5, 0.3658], ["N", 0.5, 0.8333, 0.3658], ["N", 0.5, 0.3333, 0.3658], ["N", 0.6667, 0.6667, 0.3658], ["N", 0.8333, 1.0, 0.3658], ["N", 0.6667, 0.1667, 0.3658], ["N", 0.8333, 0.5, 0.3658], ["N", 0.0, 0.8333, 0.3658], ["N", 1.0, 0.3333, 0.3658], ["H", 0.3333, 1.0, 0.3439], ["H", 0.1667, 0.1667, 0.3439], ["H", 0.3333, 0.5, 0.3439], ["H", 0.5, 0.8333, 0.3439], ["H", 0.6667, 0.6667, 0.3439], ["H", 0.6667, 0.1667, 0.3439], ["H", 0.8333, 0.5, 0.3439], ["H", 0.0, 0.8333, 0.3439], ["H", 1.0, 0.3333, 0.3439], ["Ga", 0.9947, 0.4934, 0.0005], ["Ga", 0.1611, 0.8306, 0.9978], ["Ga", 0.9949, 0.996, 0.9974], ["Ga", 0.1566, 0.3258, 0.0001], ["Ga", 0.3275, 0.6643, 0.0007], ["Ga", 0.3237, 0.1637, 0.002], ["Ga", 0.4953, 0.5, 0.0007], ["Ga", 0.6574, 0.8286, 0.9997], ["Ga", 0.4925, 0.997, 0.0032], ["Ga", 0.6592, 0.3316, 0.0019], ["Ga", 0.8327, 0.6698, 0.9984], ["Ga", 0.8226, 0.1616, 0.0028], ["N", 0.1601, 0.6644, 0.0134], ["N", 0.3239, 0.9957, 0.014], ["N", 0.1565, 0.1612, 0.0142], ["N", 0.3245, 0.4944, 0.0133], ["N", 0.4932, 0.8298, 0.015], ["N", 0.4918, 0.3319, 0.0147], ["N", 0.6656, 0.6669, 0.0136], ["N", 0.8277, 0.9945, 0.0129], ["N", 0.6589, 0.166, 0.0156], ["N", 0.8299, 0.5003, 0.0128], ["N", 0.9972, 0.8321, 0.0129], ["N", 0.9928, 0.3277, 0.0147], ["Ga", 0.1661, 0.6671, 0.0554], ["Ga", 0.3311, 0.9987, 0.0559], ["Ga", 0.1646, 0.1656, 0.0558], ["Ga", 0.3321, 0.4991, 0.0556], ["Ga", 0.4995, 0.8325, 0.0563], ["Ga", 0.4989, 0.3334, 0.0562], ["Ga", 0.6674, 0.6671, 0.0555], ["Ga", 0.8334, 0.9985, 0.0552], ["Ga", 0.666, 0.167, 0.0569], ["Ga", 0.8334, 0.5009, 0.0553], ["Ga", 0.0, 0.8334, 0.0549], ["Ga", 0.9998, 0.333, 0.0562], ["N", 0.0, 0.5, 0.0695], ["N", 0.1667, 0.8333, 0.0695], ["N", 0.0, 0.0, 0.0695], ["N", 0.1667, 0.3333, 0.0695], ["N", 0.3333, 0.6667, 0.0695], ["N", 0.3333, 0.1667, 0.0695], ["N", 0.5, 0.5, 0.0695], ["N", 0.6667, 0.8333, 0.0695], ["N", 0.5, 0.0, 0.0695], ["N", 0.6667, 0.3333, 0.0695], ["N", 0.8333, 0.6667, 0.0695], ["N", 0.8333, 0.1667, 0.0695], ["Ga", 0.0, 0.5, 0.1116], ["Ga", 0.1667, 0.8333, 0.1116], ["Ga", 0.0, 0.0, 0.1116], ["Ga", 0.1667, 0.3333, 0.1116], ["Ga", 0.3333, 0.6667, 0.1116], ["Ga", 0.3333, 0.1667, 0.1116], ["Ga", 0.5, 0.5, 0.1116], ["Ga", 0.6667, 0.8333, 0.1116], ["Ga", 0.5, 0.0, 0.1116], ["Ga", 0.6667, 0.3333, 0.1116], ["Ga", 0.8333, 0.6667, 0.1116], ["Ga", 0.8333, 0.1667, 0.1116], ["N", 0.1667, 0.6667, 0.1253], ["N", 0.3333, 1.0, 0.1253], ["N", 0.1667, 0.1667, 0.1253], ["N", 0.3333, 0.5, 0.1253], ["N", 0.5, 0.8333, 0.1253], ["N", 0.5, 0.3333, 0.1253], ["N", 0.6667, 0.6667, 0.1253], ["N", 0.8333, 1.0, 0.1253], ["N", 0.6667, 0.1667, 0.1253], ["N", 0.8333, 0.5, 0.1253], ["N", 0.0, 0.8333, 0.1253], ["N", 1.0, 0.3333, 0.1253], ["Ga", 0.1667, 0.6667, 0.1674], ["Ga", 0.3333, 1.0, 0.1674], ["Ga", 0.1667, 0.1667, 0.1674], ["Ga", 0.3333, 0.5, 0.1674], ["Ga", 0.5, 0.8333, 0.1674], ["Ga", 0.5, 0.3333, 0.1674], ["Ga", 0.6667, 0.6667, 0.1674], ["Ga", 0.8333, 1.0, 0.1674], ["Ga", 0.6667, 0.1667, 0.1674], ["Ga", 0.8333, 0.5, 0.1674], ["Ga", 0.0, 0.8333, 0.1674], ["Ga", 1.0, 0.3333, 0.1674], ["N", 0.0, 0.5, 0.1811], ["N", 0.1667, 0.8333, 0.1811], ["N", 0.0, 0.0, 0.1811], ["N", 0.1667, 0.3333, 0.1811], ["N", 0.3333, 0.6667, 0.1811], ["N", 0.3333, 0.1667, 0.1811], ["N", 0.5, 0.5, 0.1811], ["N", 0.6667, 0.8333, 0.1811], ["N", 0.5, 0.0, 0.1811], ["N", 0.6667, 0.3333, 0.1811], ["N", 0.8333, 0.6667, 0.1811], ["N", 0.8333, 0.1667, 0.1811], ["Ga", 0.0, 0.5, 0.2232], ["Ga", 0.1667, 0.8333, 0.2232], ["Ga", 0.0, 0.0, 0.2232], ["Ga", 0.1667, 0.3333, 0.2232], ["Ga", 0.3333, 0.6667, 0.2232], ["Ga", 0.3333, 0.1667, 0.2232], ["Ga", 0.5, 0.5, 0.2232], ["Ga", 0.6667, 0.8333, 0.2232], ["Ga", 0.5, 0.0, 0.2232], ["Ga", 0.6667, 0.3333, 0.2232], ["Ga", 0.8333, 0.6667, 0.2232], ["Ga", 0.8333, 0.1667, 0.2232], ["N", 0.1667, 0.6667, 0.2369], ["N", 0.3333, 1.0, 0.2369], ["N", 0.1667, 0.1667, 0.2369], ["N", 0.3333, 0.5, 0.2369], ["N", 0.5, 0.8333, 0.2369], ["N", 0.5, 0.3333, 0.2369], ["N", 0.6667, 0.6667, 0.2369], ["N", 0.8333, 1.0, 0.2369], ["N", 0.6667, 0.1667, 0.2369], ["N", 0.8333, 0.5, 0.2369], ["N", 0.0, 0.8333, 0.2369], ["N", 1.0, 0.3333, 0.2369], ["H", 0.3333, 1.0, 0.2588], ["H", 0.1667, 0.1667, 0.2588], ["H", 0.3333, 0.5, 0.2588], ["H", 0.5, 0.8333, 0.2588], ["H", 0.6667, 0.6667, 0.2588], ["H", 0.6667, 0.1667, 0.2588], ["H", 0.8333, 0.5, 0.2588], ["H", 0.0, 0.8333, 0.2588], ["H", 1.0, 0.3333, 0.2588], ["Hf", 0.4881, 0.9217, 0.7219], ["O", 0.8909, 0.2787, 0.7426], ["O", 0.0314, 0.6898, 0.91], ["O", 0.0111, 0.823, 0.758], ["In", 0.6725, 0.1854, 0.6643], ["O", 0.6959, 0.7915, 0.8491], ["O", 0.0988, 0.1538, 0.816], ["O", 0.7953, 0.1532, 0.9634], ["O", 0.5296, 0.0697, 0.9083], ["O", 0.4736, 0.3931, 0.7425], ["O", 0.0764, 0.238, 0.9053], ["Hf", 0.7347, 0.5387, 0.6666], ["O", 0.4057, 0.548, 0.8663], ["O", 0.5769, 0.8328, 0.9083], ["Hf", 0.0139, 0.8572, 0.928], ["O", 0.7819, 0.3362, 0.8548], ["Hf", 0.8803, 0.7547, 0.7237], ["O", 0.9755, 0.0096, 0.6478], ["Hf", 0.0103, 0.3136, 0.6635], ["O", 0.8864, 0.8594, 0.8915], ["O", 0.506, 0.0219, 0.6405], ["O", 0.2531, 0.0241, 0.7933], ["O", 0.0397, 0.4564, 0.6953], ["Hf", 0.494, 0.6639, 0.6676], ["O", 0.1085, 0.4344, 0.7978], ["Hf", 0.4629, 0.6466, 0.9322], ["O", 0.5041, 0.0985, 0.7461], ["O", 0.3076, 0.8116, 0.6951], ["O", 0.5786, 0.7532, 0.7922], ["O", 0.3236, 0.4396, 0.9196], ["Hf", 0.1799, 0.1398, 0.6702], ["O", 0.6896, 0.9887, 0.7404], ["Hf", 0.8555, 0.7458, 0.8501], ["O", 0.5341, 0.4802, 0.8092], ["In", 0.7753, 0.171, 0.8342], ["Hf", 0.0603, 0.9618, 0.7964], ["O", 0.1207, 0.2795, 0.9605], ["O", 0.3451, 0.2588, 0.6978], ["O", 0.1782, 0.9796, 0.6873], ["Hf", 0.3284, 0.9655, 0.6662], ["O", 0.867, 0.6541, 0.6392], ["O", 0.5513, 0.5298, 0.6461], ["O", 0.5839, 0.85, 0.6919], ["Hf", 0.2343, 0.2292, 0.9296], ["O", 0.907, 0.1012, 0.859], ["O", 0.5606, 0.1472, 0.8192], ["Hf", 0.7351, 0.9114, 0.7726], ["O", 0.1448, 0.807, 0.9575], ["O", 0.4921, 0.26, 0.8604], ["O", 0.3503, 0.6607, 0.6431], ["Hf", 0.9377, 0.1387, 0.7263], ["O", 0.1266, 0.2621, 0.75], ["Hf", 0.4832, 0.422, 0.8809], ["O", 0.3212, 0.6612, 0.9611], ["O", 0.8801, 0.7597, 0.8065], ["Hf", 0.9599, 0.268, 0.9362], ["O", 0.7134, 0.3645, 0.6987], ["In", 0.5123, 0.2525, 0.7196], ["In", 0.1186, 0.6515, 0.6724], ["Hf", 0.6346, 0.3805, 0.8263], ["O", 0.6851, 0.5329, 0.8571], ["O", 0.4448, 0.301, 0.9167], ["O", 0.0009, 0.9763, 0.9581], ["O", 0.1278, 0.7172, 0.8018], ["Hf", 0.1432, 0.6353, 0.9365], ["O", 0.6275, 0.008, 0.8595], ["Hf", 0.2391, 0.6208, 0.7775], ["O", 0.0311, 0.4864, 0.6415], ["O", 0.8132, 0.5577, 0.7451], ["O", 0.7243, 0.7444, 0.7493], ["O", 0.3107, 0.1269, 0.6417], ["Hf", 0.487, 0.0715, 0.8654], ["O", 0.0583, 0.5753, 0.7541], ["Hf", 0.0305, 0.241, 0.7881], ["O", 0.6663, 0.8252, 0.6408], ["In", 0.5001, 0.6507, 0.8297], ["O", 0.3675, 0.5388, 0.6972], ["O", 0.2858, 0.6387, 0.9082], ["O", 0.8327, 0.1275, 0.6879], ["O", 0.1537, 0.042, 0.9062], ["O", 0.8182, 0.1081, 0.7975], ["O", 0.9336, 0.6336, 0.6953], ["Hf", 0.9384, 0.6337, 0.7811], ["O", 0.6184, 0.8259, 0.9607], ["Hf", 0.9109, 0.4954, 0.8814], ["O", 0.3086, 0.1591, 0.9624], ["O", 0.8062, 0.0915, 0.9131], ["Hf", 0.9033, 0.4513, 0.725], ["O", 0.5049, 0.0804, 0.6935], ["O", 0.8372, 0.6758, 0.9572], ["O", 0.7597, 0.4508, 0.909], ["Hf", 0.7432, 0.9341, 0.8809], ["O", 0.9137, 0.95, 0.7096], ["O", 0.6777, 0.3548, 0.6424], ["In", 0.4254, 0.0151, 0.7852], ["O", 0.1088, 0.5215, 0.8599], ["O", 0.3297, 0.6828, 0.8188], ["Hf", 0.6333, 0.991, 0.9379], ["Hf", 0.2063, 0.4482, 0.8854], ["O", 0.0471, 0.9322, 0.8425], ["O", 0.7971, 0.4616, 0.8014], ["Hf", 0.2981, 0.3836, 0.724], ["Hf", 0.1874, 0.7121, 0.8415], ["O", 0.9779, 0.6576, 0.8537], ["O", 0.2615, 0.2903, 0.8701], ["O", 0.3842, 0.8297, 0.7605], ["O", 0.19, 0.8109, 0.641], ["O", 0.5165, 0.5316, 0.9619], ["In", 0.5516, 0.5689, 0.768], ["O", 0.1609, 0.3021, 0.6423], ["O", 0.0102, 0.4684, 0.9613], ["O", 0.7285, 0.7052, 0.6874], ["O", 0.6374, 0.3387, 0.9627], ["O", 0.8378, 0.2014, 0.6387], ["Hf", 0.0864, 0.1037, 0.865], ["Hf", 0.6747, 0.5114, 0.9387], ["O", 0.0996, 0.2426, 0.6964], ["O", 0.5965, 0.5888, 0.9094], ["O", 0.4936, 0.0079, 0.9638], ["O", 0.3128, 0.9013, 0.8577], ["In", 0.4785, 0.1629, 0.9411], ["Hf", 0.7912, 0.9222, 0.6742], ["O", 0.9468, 0.0245, 0.767], ["O", 0.3444, 0.5379, 0.7578], ["O", 0.0189, 0.4343, 0.9093]]}, "structure_after_r2scan": {"lattice_angstrom": [[9.567, 5.524, 0.0], [-9.567, 5.524, 0.0], [0.0, 0.0, 46.554]], "sites_fractional": [["Ga", 0.0066, 0.5008, 0.6022], ["Ga", 0.1702, 0.832, 0.6018], ["Ga", 0.9991, 0.0034, 0.6061], ["Ga", 0.1734, 0.3336, 0.6022], ["Ga", 0.3374, 0.6688, 0.6036], ["Ga", 0.3353, 0.1646, 0.6026], ["Ga", 0.5105, 0.505, 0.6057], ["Ga", 0.67, 0.8349, 0.6015], ["Ga", 0.505, 0.0036, 0.6014], ["Ga", 0.6721, 0.3389, 0.6026], ["Ga", 0.8416, 0.6689, 0.6011], ["Ga", 0.837, 0.1734, 0.5996], ["N", 0.1716, 0.667, 0.5884], ["N", 0.3359, 0.0, 0.5883], ["N", 0.1674, 0.1638, 0.5896], ["N", 0.3418, 0.5018, 0.5904], ["N", 0.5032, 0.8354, 0.5887], ["N", 0.5016, 0.3355, 0.5903], ["N", 0.6725, 0.6681, 0.5888], ["N", 0.8369, 0.0037, 0.5892], ["N", 0.6694, 0.172, 0.5878], ["N", 0.8402, 0.5006, 0.588], ["N", 0.0062, 0.8413, 0.5899], ["N", 0.0089, 0.3363, 0.5878], ["Ga", 0.1675, 0.6665, 0.5469], ["Ga", 0.3335, 0.0, 0.5468], ["Ga", 0.166, 0.1655, 0.5475], ["Ga", 0.335, 0.5004, 0.5479], ["Ga", 0.4999, 0.8333, 0.547], ["Ga", 0.5, 0.3341, 0.5477], ["Ga", 0.6667, 0.666, 0.5471], ["Ga", 0.8345, 0.0002, 0.5471], ["Ga", 0.6665, 0.1675, 0.5464], ["Ga", 0.8343, 0.4996, 0.5467], ["Ga", 0.0012, 0.8355, 0.5475], ["Ga", 0.0018, 0.3344, 0.5465], ["N", 0.0, 0.5, 0.5332], ["N", 0.1667, 0.8333, 0.5332], ["N", 0.0, 0.0, 0.5332], ["N", 0.1667, 0.3333, 0.5332], ["N", 0.3333, 0.6667, 0.5332], ["N", 0.3333, 0.1667, 0.5332], ["N", 0.5, 0.5, 0.5332], ["N", 0.6667, 0.8333, 0.5332], ["N", 0.5, 0.0, 0.5332], ["N", 0.6667, 0.3333, 0.5332], ["N", 0.8333, 0.6667, 0.5332], ["N", 0.8333, 0.1667, 0.5332], ["Ga", 0.0, 0.5, 0.4911], ["Ga", 0.1667, 0.8333, 0.4911], ["Ga", 0.0, 0.0, 0.4911], ["Ga", 0.1667, 0.3333, 0.4911], ["Ga", 0.3333, 0.6667, 0.4911], ["Ga", 0.3333, 0.1667, 0.4911], ["Ga", 0.5, 0.5, 0.4911], ["Ga", 0.6667, 0.8333, 0.4911], ["Ga", 0.5, 0.0, 0.4911], ["Ga", 0.6667, 0.3333, 0.4911], ["Ga", 0.8333, 0.6667, 0.4911], ["Ga", 0.8333, 0.1667, 0.4911], ["N", 0.1667, 0.6667, 0.4774], ["N", 0.3333, 1.0, 0.4774], ["N", 0.1667, 0.1667, 0.4774], ["N", 0.3333, 0.5, 0.4774], ["N", 0.5, 0.8333, 0.4774], ["N", 0.5, 0.3333, 0.4774], ["N", 0.6667, 0.6667, 0.4774], ["N", 0.8333, 1.0, 0.4774], ["N", 0.6667, 0.1667, 0.4774], ["N", 0.8333, 0.5, 0.4774], ["N", 0.0, 0.8333, 0.4774], ["N", 1.0, 0.3333, 0.4774], ["Ga", 0.1667, 0.6667, 0.4353], ["Ga", 0.3333, 1.0, 0.4353], ["Ga", 0.1667, 0.1667, 0.4353], ["Ga", 0.3333, 0.5, 0.4353], ["Ga", 0.5, 0.8333, 0.4353], ["Ga", 0.5, 0.3333, 0.4353], ["Ga", 0.6667, 0.6667, 0.4353], ["Ga", 0.8333, 1.0, 0.4353], ["Ga", 0.6667, 0.1667, 0.4353], ["Ga", 0.8333, 0.5, 0.4353], ["Ga", 0.0, 0.8333, 0.4353], ["Ga", 1.0, 0.3333, 0.4353], ["N", 0.0, 0.5, 0.4216], ["N", 0.1667, 0.8333, 0.4216], ["N", 0.0, 0.0, 0.4216], ["N", 0.1667, 0.3333, 0.4216], ["N", 0.3333, 0.6667, 0.4216], ["N", 0.3333, 0.1667, 0.4216], ["N", 0.5, 0.5, 0.4216], ["N", 0.6667, 0.8333, 0.4216], ["N", 0.5, 0.0, 0.4216], ["N", 0.6667, 0.3333, 0.4216], ["N", 0.8333, 0.6667, 0.4216], ["N", 0.8333, 0.1667, 0.4216], ["Ga", 0.0, 0.5, 0.3795], ["Ga", 0.1667, 0.8333, 0.3795], ["Ga", 0.0, 0.0, 0.3795], ["Ga", 0.1667, 0.3333, 0.3795], ["Ga", 0.3333, 0.6667, 0.3795], ["Ga", 0.3333, 0.1667, 0.3795], ["Ga", 0.5, 0.5, 0.3795], ["Ga", 0.6667, 0.8333, 0.3795], ["Ga", 0.5, 0.0, 0.3795], ["Ga", 0.6667, 0.3333, 0.3795], ["Ga", 0.8333, 0.6667, 0.3795], ["Ga", 0.8333, 0.1667, 0.3795], ["N", 0.1667, 0.6667, 0.3658], ["N", 0.3333, 1.0, 0.3658], ["N", 0.1667, 0.1667, 0.3658], ["N", 0.3333, 0.5, 0.3658], ["N", 0.5, 0.8333, 0.3658], ["N", 0.5, 0.3333, 0.3658], ["N", 0.6667, 0.6667, 0.3658], ["N", 0.8333, 1.0, 0.3658], ["N", 0.6667, 0.1667, 0.3658], ["N", 0.8333, 0.5, 0.3658], ["N", 0.0, 0.8333, 0.3658], ["N", 1.0, 0.3333, 0.3658], ["H", 0.3333, 1.0, 0.3439], ["H", 0.1667, 0.1667, 0.3439], ["H", 0.3333, 0.5, 0.3439], ["H", 0.5, 0.8333, 0.3439], ["H", 0.6667, 0.6667, 0.3439], ["H", 0.6667, 0.1667, 0.3439], ["H", 0.8333, 0.5, 0.3439], ["H", 0.0, 0.8333, 0.3439], ["H", 1.0, 0.3333, 0.3439], ["Ga", 0.9972, 0.495, 0.0003], ["Ga", 0.1632, 0.832, 0.9978], ["Ga", 0.9967, 0.997, 0.9973], ["Ga", 0.1589, 0.3269, 0.9998], ["Ga", 0.3298, 0.6658, 0.0005], ["Ga", 0.326, 0.1654, 0.0016], ["Ga", 0.4974, 0.5018, 0.0005], ["Ga", 0.6596, 0.8303, 0.9995], ["Ga", 0.4946, 0.9984, 0.0027], ["Ga", 0.6619, 0.3332, 0.0015], ["Ga", 0.8346, 0.671, 0.9982], ["Ga", 0.8254, 0.1634, 0.0026], ["N", 0.1624, 0.6659, 0.0133], ["N", 0.3263, 0.9975, 0.0138], ["N", 0.1586, 0.1623, 0.014], ["N", 0.3266, 0.4957, 0.0132], ["N", 0.4954, 0.8314, 0.0148], ["N", 0.4942, 0.3334, 0.0144], ["N", 0.6675, 0.6684, 0.0136], ["N", 0.8299, 0.9961, 0.0128], ["N", 0.6612, 0.1673, 0.0154], ["N", 0.8323, 0.5016, 0.0128], ["N", 0.9992, 0.8332, 0.0129], ["N", 0.9954, 0.3292, 0.0145], ["Ga", 0.1662, 0.6673, 0.0553], ["Ga", 0.3314, 0.999, 0.0558], ["Ga", 0.1648, 0.1657, 0.0557], ["Ga", 0.3322, 0.4991, 0.0555], ["Ga", 0.4997, 0.8328, 0.0562], ["Ga", 0.4991, 0.3335, 0.056], ["Ga", 0.6676, 0.6674, 0.0554], ["Ga", 0.8335, 0.9986, 0.0552], ["Ga", 0.6661, 0.1671, 0.0567], ["Ga", 0.8337, 0.5011, 0.0553], ["Ga", 0.0001, 0.8334, 0.0549], ["Ga", 0.0001, 0.3332, 0.0561], ["N", 0.0, 0.5, 0.0695], ["N", 0.1667, 0.8333, 0.0695], ["N", 0.0, 0.0, 0.0695], ["N", 0.1667, 0.3333, 0.0695], ["N", 0.3333, 0.6667, 0.0695], ["N", 0.3333, 0.1667, 0.0695], ["N", 0.5, 0.5, 0.0695], ["N", 0.6667, 0.8333, 0.0695], ["N", 0.5, 0.0, 0.0695], ["N", 0.6667, 0.3333, 0.0695], ["N", 0.8333, 0.6667, 0.0695], ["N", 0.8333, 0.1667, 0.0695], ["Ga", 0.0, 0.5, 0.1116], ["Ga", 0.1667, 0.8333, 0.1116], ["Ga", 0.0, 0.0, 0.1116], ["Ga", 0.1667, 0.3333, 0.1116], ["Ga", 0.3333, 0.6667, 0.1116], ["Ga", 0.3333, 0.1667, 0.1116], ["Ga", 0.5, 0.5, 0.1116], ["Ga", 0.6667, 0.8333, 0.1116], ["Ga", 0.5, 0.0, 0.1116], ["Ga", 0.6667, 0.3333, 0.1116], ["Ga", 0.8333, 0.6667, 0.1116], ["Ga", 0.8333, 0.1667, 0.1116], ["N", 0.1667, 0.6667, 0.1253], ["N", 0.3333, 1.0, 0.1253], ["N", 0.1667, 0.1667, 0.1253], ["N", 0.3333, 0.5, 0.1253], ["N", 0.5, 0.8333, 0.1253], ["N", 0.5, 0.3333, 0.1253], ["N", 0.6667, 0.6667, 0.1253], ["N", 0.8333, 1.0, 0.1253], ["N", 0.6667, 0.1667, 0.1253], ["N", 0.8333, 0.5, 0.1253], ["N", 0.0, 0.8333, 0.1253], ["N", 1.0, 0.3333, 0.1253], ["Ga", 0.1667, 0.6667, 0.1674], ["Ga", 0.3333, 1.0, 0.1674], ["Ga", 0.1667, 0.1667, 0.1674], ["Ga", 0.3333, 0.5, 0.1674], ["Ga", 0.5, 0.8333, 0.1674], ["Ga", 0.5, 0.3333, 0.1674], ["Ga", 0.6667, 0.6667, 0.1674], ["Ga", 0.8333, 1.0, 0.1674], ["Ga", 0.6667, 0.1667, 0.1674], ["Ga", 0.8333, 0.5, 0.1674], ["Ga", 0.0, 0.8333, 0.1674], ["Ga", 1.0, 0.3333, 0.1674], ["N", 0.0, 0.5, 0.1811], ["N", 0.1667, 0.8333, 0.1811], ["N", 0.0, 0.0, 0.1811], ["N", 0.1667, 0.3333, 0.1811], ["N", 0.3333, 0.6667, 0.1811], ["N", 0.3333, 0.1667, 0.1811], ["N", 0.5, 0.5, 0.1811], ["N", 0.6667, 0.8333, 0.1811], ["N", 0.5, 0.0, 0.1811], ["N", 0.6667, 0.3333, 0.1811], ["N", 0.8333, 0.6667, 0.1811], ["N", 0.8333, 0.1667, 0.1811], ["Ga", 0.0, 0.5, 0.2232], ["Ga", 0.1667, 0.8333, 0.2232], ["Ga", 0.0, 0.0, 0.2232], ["Ga", 0.1667, 0.3333, 0.2232], ["Ga", 0.3333, 0.6667, 0.2232], ["Ga", 0.3333, 0.1667, 0.2232], ["Ga", 0.5, 0.5, 0.2232], ["Ga", 0.6667, 0.8333, 0.2232], ["Ga", 0.5, 0.0, 0.2232], ["Ga", 0.6667, 0.3333, 0.2232], ["Ga", 0.8333, 0.6667, 0.2232], ["Ga", 0.8333, 0.1667, 0.2232], ["N", 0.1667, 0.6667, 0.2369], ["N", 0.3333, 1.0, 0.2369], ["N", 0.1667, 0.1667, 0.2369], ["N", 0.3333, 0.5, 0.2369], ["N", 0.5, 0.8333, 0.2369], ["N", 0.5, 0.3333, 0.2369], ["N", 0.6667, 0.6667, 0.2369], ["N", 0.8333, 1.0, 0.2369], ["N", 0.6667, 0.1667, 0.2369], ["N", 0.8333, 0.5, 0.2369], ["N", 0.0, 0.8333, 0.2369], ["N", 1.0, 0.3333, 0.2369], ["H", 0.3333, 1.0, 0.2588], ["H", 0.1667, 0.1667, 0.2588], ["H", 0.3333, 0.5, 0.2588], ["H", 0.5, 0.8333, 0.2588], ["H", 0.6667, 0.6667, 0.2588], ["H", 0.6667, 0.1667, 0.2588], ["H", 0.8333, 0.5, 0.2588], ["H", 0.0, 0.8333, 0.2588], ["H", 1.0, 0.3333, 0.2588], ["Hf", 0.4968, 0.9327, 0.7217], ["O", 0.8936, 0.2891, 0.7408], ["O", 0.0378, 0.6967, 0.9097], ["O", 0.0212, 0.8341, 0.7579], ["In", 0.6794, 0.1952, 0.6644], ["O", 0.7025, 0.7999, 0.8487], ["O", 0.1126, 0.1641, 0.8167], ["O", 0.8024, 0.1575, 0.9632], ["O", 0.5365, 0.0776, 0.9078], ["O", 0.483, 0.4073, 0.7417], ["O", 0.0819, 0.2439, 0.9048], ["Hf", 0.7377, 0.5459, 0.6668], ["O", 0.4101, 0.5526, 0.8654], ["O", 0.5833, 0.8406, 0.908], ["Hf", 0.0208, 0.8642, 0.9277], ["O", 0.7919, 0.3479, 0.8542], ["Hf", 0.8924, 0.769, 0.7235], ["O", 0.98, 0.0154, 0.6473], ["Hf", 0.0164, 0.3226, 0.6636], ["O", 0.8942, 0.8698, 0.8909], ["O", 0.5114, 0.032, 0.6402], ["O", 0.2651, 0.0375, 0.7926], ["O", 0.0469, 0.4683, 0.6951], ["Hf", 0.5002, 0.6733, 0.6677], ["O", 0.1192, 0.4449, 0.7975], ["Hf", 0.4685, 0.6538, 0.932], ["O", 0.5149, 0.1096, 0.746], ["O", 0.3171, 0.8221, 0.6949], ["O", 0.5872, 0.7658, 0.792], ["O", 0.329, 0.4476, 0.9192], ["Hf", 0.1812, 0.1442, 0.6711], ["O", 0.7014, 0.9988, 0.7404], ["Hf", 0.8624, 0.7548, 0.8498], ["O", 0.5415, 0.4896, 0.8083], ["In", 0.7836, 0.1814, 0.834], ["Hf", 0.072, 0.9707, 0.7965], ["O", 0.1256, 0.2835, 0.9601], ["O", 0.3479, 0.2641, 0.6986], ["O", 0.182, 0.984, 0.6876], ["Hf", 0.335, 0.9748, 0.6663], ["O", 0.8699, 0.6585, 0.6392], ["O", 0.5557, 0.5378, 0.646], ["O", 0.5909, 0.8598, 0.6918], ["Hf", 0.2418, 0.2375, 0.929], ["O", 0.9137, 0.1081, 0.8583], ["O", 0.5713, 0.1581, 0.8188], ["Hf", 0.7462, 0.9236, 0.7731], ["O", 0.1499, 0.812, 0.9574], ["O", 0.5028, 0.2701, 0.8601], ["O", 0.358, 0.6687, 0.6426], ["Hf", 0.9435, 0.1492, 0.7268], ["O", 0.1326, 0.2744, 0.7503], ["Hf", 0.4919, 0.4308, 0.8805], ["O", 0.3245, 0.6646, 0.9611], ["O", 0.8875, 0.7697, 0.8062], ["Hf", 0.9656, 0.2735, 0.9357], ["O", 0.7202, 0.3761, 0.6982], ["In", 0.5197, 0.2629, 0.7198], ["In", 0.1245, 0.6614, 0.6723], ["Hf", 0.6415, 0.39, 0.8256], ["O", 0.6923, 0.5427, 0.856], ["O", 0.4535, 0.3109, 0.9168], ["O", 0.0015, 0.977, 0.958], ["O", 0.1346, 0.7286, 0.8017], ["Hf", 0.1486, 0.6408, 0.9364], ["O", 0.6344, 0.0161, 0.8586], ["Hf", 0.2465, 0.6315, 0.7774], ["O", 0.0391, 0.4951, 0.6412], ["O", 0.8214, 0.571, 0.7448], ["O", 0.7362, 0.7593, 0.7491], ["O", 0.3125, 0.1337, 0.6421], ["Hf", 0.4961, 0.0814, 0.865], ["O", 0.0654, 0.5852, 0.7541], ["Hf", 0.0433, 0.2505, 0.7891], ["O", 0.6732, 0.8335, 0.6407], ["In", 0.5064, 0.66, 0.8293], ["O", 0.3728, 0.5465, 0.6968], ["O", 0.2922, 0.6471, 0.9078], ["O", 0.8406, 0.1363, 0.6874], ["O", 0.1618, 0.0482, 0.9063], ["O", 0.8299, 0.1219, 0.7972], ["O", 0.9413, 0.6449, 0.6951], ["Hf", 0.9449, 0.6431, 0.7809], ["O", 0.6239, 0.8312, 0.9605], ["Hf", 0.9187, 0.5044, 0.8813], ["O", 0.3126, 0.164, 0.9619], ["O", 0.8111, 0.0995, 0.9124], ["Hf", 0.9108, 0.4637, 0.7247], ["O", 0.5121, 0.0907, 0.6935], ["O", 0.8395, 0.6769, 0.9572], ["O", 0.7631, 0.4617, 0.9078], ["Hf", 0.7489, 0.942, 0.8805], ["O", 0.9264, 0.9637, 0.709], ["O", 0.6799, 0.3622, 0.6422], ["In", 0.4365, 0.0251, 0.7852], ["O", 0.1184, 0.5328, 0.8597], ["O", 0.3374, 0.6955, 0.8185], ["Hf", 0.6402, 0.9975, 0.9378], ["Hf", 0.2132, 0.4564, 0.8852], ["O", 0.0556, 0.9399, 0.8423], ["O", 0.8036, 0.469, 0.8006], ["Hf", 0.3041, 0.3937, 0.7241], ["Hf", 0.194, 0.7226, 0.8413], ["O", 0.9839, 0.6658, 0.8535], ["O", 0.2702, 0.2952, 0.8709], ["O", 0.3937, 0.8404, 0.7601], ["O", 0.1976, 0.8201, 0.6408], ["O", 0.5185, 0.5347, 0.9617], ["In", 0.5621, 0.5827, 0.7674], ["O", 0.1629, 0.3062, 0.6421], ["O", 0.0152, 0.4727, 0.9611], ["O", 0.7353, 0.7149, 0.6873], ["O", 0.6433, 0.3422, 0.9623], ["O", 0.8441, 0.2133, 0.6383], ["Hf", 0.0933, 0.1109, 0.865], ["Hf", 0.6767, 0.5145, 0.9386], ["O", 0.1066, 0.255, 0.6966], ["O", 0.6019, 0.5966, 0.9093], ["O", 0.4985, 0.0125, 0.9633], ["O", 0.3219, 0.9127, 0.857], ["In", 0.4826, 0.1675, 0.9406], ["Hf", 0.7969, 0.9304, 0.6745], ["O", 0.9585, 0.0361, 0.7675], ["O", 0.3531, 0.5505, 0.7573], ["O", 0.025, 0.4412, 0.9091]]}, "definitions": "The barrier for holes is the channel's valence edge less the insulator's, and that for electrons is the insulator's conduction edge less the channel's. By our own rule, the glass's valence edge passes over one filled level for every 20 anions, which in oxides usually puts it 0.2 to 0.7 eV under the highest, and with nitrogen can put it further. Its conduction edge passes over up to as many empty levels that are spread over fewer than ten atoms.", "run_times": ["r²SCAN and HSE06 on the channel's crystal (4 atoms): 11 s on 16 vCPUs (Intel Xeon).", "melt, quench and vibrations of the glass with PET-MAD, 6 runs (116 atoms): 917 to 993 s each on 4 vCPUs (Intel Xeon).", "r²SCAN relaxation of the glass in the DFT code, 6 runs (116 atoms): 308 to 1,742 s each on 16 vCPUs (AMD EPYC, Intel Xeon).", "levels of the glass in the DFT code, once with HSE06 and twice with dielectric-dependent PBE0, 6 runs (116 atoms): 641 to 808 s each on 16 vCPUs (AMD EPYC).", "melt and quench of the insulator on the channel with PET-MAD, 10 runs (293 atoms): 1,202 to 4,118 s each on 16 vCPUs (AMD EPYC).", "r²SCAN relaxation of the stack in the DFT code, 10 runs (383 atoms): 450 to 1,464 s each on 16 vCPUs (AMD EPYC, Intel Xeon)."]}